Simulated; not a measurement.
{"molecule": "IrBr2", "what": "How iridium dibromide ionises, takes up an electron and breaks into ions, in the gas", "formula": "Br2Ir", "about": "Each species is calculated as one molecule in vacuum, in its lowest form found. Molecules are chosen to fill series, and some have never been made.", "series": ["The ions of MBr2, in the gas", "The ions of IrX2, in the gas", "The ions of IrOₙBr2, in the gas", "The ions of IrClₙBr2, in the gas", "The ions of IrCl₂₋ₙBrₙ, in the gas", "The ions of IrBrₙ, in the gas", "Ions by the loss of Br from MBr2, in the gas", "Ions by the loss of X from IrX2, in the gas", "Ions by the loss of Br from IrOₙBr2, in the gas", "Ions by the loss of Br from IrClₙBr2, in the gas", "Ions by the loss of Br from IrBrₙ, in the gas"], "method": {"program": "PySCF 2.15.1, with density fitting. Our own code converges most of its orbitals, by direct minimisation, moves the atoms, and does some of its sums in a faster order.", "structures": "Relaxed in ωB97X-D3(BJ) and def2-TZVP (def2-SVP on C and H past 12 atoms), with core potentials beyond Kr, and with diffuse s and p functions for an anion. Differences of its forces gave the harmonic vibrations. Hirshfeld's charges and spins rest on spherical, spin-restricted Hartree–Fock atoms in their ground configurations, with fractional fillings.", "search": "A neutral's shapes, conformers and spins were searched with the learned potential OrbMol-v2, and then with DFT. Each ion was relaxed in its likely spins, first in def2-SVP, from the neutral's structure, from forms that the potential proposed and, with up to 8 atoms, from stretched and bent ones. It's the lowest form that any start reached, even if its bonds changed. Other isomers weren't searched for, and may lie lower.", "energies": "Differences of single points on those structures, with all electrons and scalar relativity (X2C), in x2c-TZVPPall with diffuse s, p and d functions (on H, x2c-TZVPall with a diffuse s). Each electronic state is the lowest found in ωB97X-D3(BJ), and the other methods start from it. Open shells are unrestricted, and so is a singlet where that was found to lower it. The main method is ωB97M-V, whose VV10 term is added after convergence, and B2GP-PLYP is a double hybrid. Each species has the spin that is lowest in ωB97M-V, unless all three other functionals put another lower. PBE0, and r²SCAN more so, tend to spread a hole or an extra electron too widely, which makes such ions too stable. An anion counts only if it holds its electron, in ωB97M-V and at its own structure, since the energy of one that doesn't depends on the basis.", "CCSD(T)": "On BHandHLYP's determinant of the same state, in x2c-QZVPPall with diffuse s to f functions (on H, x2c-TZVPPall with diffuse s and p). The empty orbitals are cut to the natural ones with fillings over about 10⁻⁴, and MP2 adds the rest. The valence is correlated, with the outer core of groups 1 to 12 and the filled d shell of groups 13 and 14. It isn't extrapolated to a complete basis.", "shared_terms": "Every method's value includes the same spin–orbit shift, from two-component X2C with Boettger's screening, in a split-valence basis, with 30% exact and 70% non-collinear Slater exchange, whose spin part is scaled where a transition metal's spin would otherwise change. In tests that scaling itself lowered a state by up to 0.14 eV (2% of an ionisation energy), and which states had it isn't recorded. The shift can also miss much of a degenerate level's lowering, which matters most in small radicals of heavy metals. Adiabatic values and thresholds are for 0 K, with the same unscaled zero-point energies. Vertical ones have none. An affinity is positive where the anion lies below the neutral.", "neutrals_whose_search_was_refined_in_PBE0-D3(BJ)_in_dft": ["IrBr2", "IrBr"]}, "checks_against_measurements": ["On 24 measured vertical ionisation energies of transition metals' compounds (d⁰ and d¹⁰ halides and oxides, metallocenes and two carbonyls), ωB97M-V is off by a mean of 0.22 eV (2.3%), which passes the limit of 5% that was set beforehand, as do its trends. It had no case like this one, so this counts as unchecked.", "On 23 measured adiabatic ionisation energies of transition metals' compounds (small oxides, carbonyls, Cp compounds and three monofluorides), ωB97M-V is off by a mean of 0.22 eV (2.9%), which passes the limit of 5% that was set beforehand, as do its trends. It had no case like this one, so this counts as unchecked.", "On 36 measured adiabatic electron affinities of transition metals' compounds (mostly oxides and carbonyls, with only two halides), ωB97M-V is off by a mean of 0.20 eV (9.8%), which passes the limit of 12% that was set beforehand, as do its trends. It had no case like this one, so this counts as unchecked.", "On 14 measured vertical detachment energies (two thirds of them of metal halides' closed-shell anions), ωB97M-V is off by a mean of 0.13 eV (2.7%), but that is too few to judge. It gave no value for 1 more. Its mean signed error is -2.0%, and its largest is 0.22 eV. Its differences between related molecules are 17% off, and 5 of the 5 that are clearly not zero have the right sign. The other methods' mean errors are PBE0-D3(BJ) 11.1% on 14, r²SCAN-D4 15.0% on 14, B2GP-PLYP-D3(BJ) 5.4% on 14, CCSD(T) 1.2% on 14.", "On 16 measured thresholds of dissociative ionisation (of halomethanes, three hydrides and three carbonyls), ωB97M-V is off by a mean of 0.25 eV (2.1%), which passes the limit of 3% that was set beforehand, as do its trends. It had no case like this one, so this counts as unchecked.", "Vertical affinities and the other thresholds have no check of their own."], "check_of_the_search": "120 of these molecules, of up to 25 atoms, were drawn at random and calculated again from other starts, with twice the search. Of 63 main-group ones, 59 kept their ionisation energies and adiabatic affinity within 0.05 eV (about 0.5% of an ionisation energy), and in 1 a value changed by over 0.2 eV or only one search found the ion. Of 57 with a transition metal, 54 kept their ionisation energies and adiabatic affinity within 0.05 eV (about 0.5% of an ionisation energy), and in none a value changed by over 0.2 eV or only one search found the ion.", "check_in_a_second_code": "Psi4 1.11 repeated ωB97M-V's single points for 56 small molecules drawn at random, from its own first guess and with no search for the electronic state. Of 99 adiabatic ionisation energies and affinities, 88 agree within 0.02 eV (about 0.2% of an ionisation energy, or 1% of an affinity), and 9 differ by over 0.1 eV. In 8 of those Psi4's total energies are the higher, as they would be if it stopped in a higher state. The median difference is 0.3 meV. ", "doubts": ["Some of these results are doubtful; see the notes after them."], "ionisation": {"vertical_ionisation_energy": {"eV": {"ωB97M-V": 9.79, "PBE0-D3(BJ)": 9.44, "r²SCAN-D4": 9.38, "B2GP-PLYP-D3(BJ)": 9.51, "CCSD(T)": 9.65}, "agreement": "They agree on its sign, and span 0.41 eV (4% of ωB97M-V's).", "of_which_eV": {"spin–orbit": 0.0}}, "adiabatic_ionisation_energy": {"eV": {"ωB97M-V": 9.76, "PBE0-D3(BJ)": 9.44, "r²SCAN-D4": 9.38, "B2GP-PLYP-D3(BJ)": 9.51, "CCSD(T)": 9.66}, "agreement": "They agree on its sign, and span 0.38 eV (4% of ωB97M-V's).", "of_which_eV": {"zero-point": 0.0, "spin–orbit": -0.01}}, "the_ion's_relaxation_from_the_neutral's_structure_in_ωB97M-V_eV": -0.03, "the_orbital_that_is_emptied_in_ωB97M-V": {"percent_on": {"Ir 5d": 54, "Ir 6s": 39, "Br 4p": 7}, "rms_radius_Å": 1.4, "without_that_electron_it_is_a": "quintet"}}, "attachment": {"vertical_electron_affinity": {"eV": {"ωB97M-V": 3.05, "PBE0-D3(BJ)": 2.95, "r²SCAN-D4": 2.88, "B2GP-PLYP-D3(BJ)": 3.05, "CCSD(T)": 3.07}, "agreement": "They agree on its sign, and span 0.19 eV (6% of ωB97M-V's).", "of_which_eV": {"spin–orbit": 0.04}}, "adiabatic_electron_affinity": {"eV": {"ωB97M-V": 3.18, "PBE0-D3(BJ)": 3.03, "r²SCAN-D4": 2.96, "B2GP-PLYP-D3(BJ)": 3.16, "CCSD(T)": 3.17}, "agreement": "They agree on its sign, and span 0.22 eV (7% of ωB97M-V's).", "of_which_eV": {"zero-point": 0.0, "spin–orbit": 0.08}}, "anion's_vertical_detachment_energy": {"eV": {"ωB97M-V": 3.28, "PBE0-D3(BJ)": 3.16, "r²SCAN-D4": 3.07, "B2GP-PLYP-D3(BJ)": 3.29, "CCSD(T)": 3.27}, "agreement": "They agree on its sign, and span 0.22 eV (7% of ωB97M-V's).", "of_which_eV": {"spin–orbit": 0.06}}, "the_ion's_relaxation_from_the_neutral's_structure_in_ωB97M-V_eV": -0.08, "the_extra_electron's_orbital_in_the_relaxed_anion_in_ωB97M-V": {"percent_on": {"Ir 5d": 92, "Br 4p": 7}, "rms_radius_Å": 1.3, "without_that_electron_it_is_a": "quartet"}}, "breaking": {"a_threshold_is": "The least energy that an electron has to bring, for two parts at rest in their lowest forms. An ion can appear later than that, since no barrier or rate of breaking is calculated, and attachment happens only at the molecule's resonances, which aren't calculated either. A negative threshold means that the step gives out energy. To break a bond into neutrals or an ion pair, an electron usually has to excite the molecule first, which can take several eV more than the energy given. Only the breaks that are listed were calculated, and another, such as one within a ligand or the loss of H2 or HX, may need less.", "breaks": [{"parts": [{"species": "IrBr", "name": "iridium monobromide", "spins": {"IrBr": "triplet", "IrBr⁺": "quartet", "IrBr⁻": "quartet"}, "in_ωB97M-V_eV": {"adiabatic ionisation energy": 8.9, "adiabatic electron affinity": 1.83}}, {"species": "Br", "name": "bromine atom", "spins": {"Br": "doublet", "Br⁺": "triplet", "Br⁻": "singlet"}, "in_ωB97M-V_eV": {"adiabatic ionisation energy": 11.71, "adiabatic electron affinity": 3.23}}], "thresholds": [{"bond dissociation energy at 0 K": "IrBr2 → IrBr + Br", "eV": {"ωB97M-V": 3.27, "PBE0-D3(BJ)": 3.49, "r²SCAN-D4": 3.67, "B2GP-PLYP-D3(BJ)": 3.39, "CCSD(T)": 3.41}, "agreement": "They agree on its sign, and span 0.40 eV (12% of ωB97M-V's).", "of_which_eV": {"zero-point": -0.02, "spin–orbit": -0.32}}, {"dissociative ionisation": "e⁻ + IrBr2 → IrBr⁺ + Br + 2 e⁻", "eV": {"ωB97M-V": 12.17, "PBE0-D3(BJ)": 12.29, "r²SCAN-D4": 12.46, "B2GP-PLYP-D3(BJ)": 12.23, "CCSD(T)": 12.22}, "agreement": "They agree on its sign, and span 0.29 eV (2% of ωB97M-V's).", "of_which_eV": {"zero-point": -0.02, "spin–orbit": -0.24}, "dissociation_energy_of_IrBr2⁺_into_these_in_ωB97M-V_eV": 2.42}, {"dissociative ionisation": "e⁻ + IrBr2 → IrBr + Br⁺ + 2 e⁻", "eV": {"ωB97M-V": 14.98, "PBE0-D3(BJ)": 15.24, "r²SCAN-D4": 15.49, "B2GP-PLYP-D3(BJ)": 15.06, "CCSD(T)": 15.09}, "agreement": "They agree on its sign, and span 0.51 eV (3% of ωB97M-V's).", "of_which_eV": {"zero-point": -0.02, "spin–orbit": -0.38}, "dissociation_energy_of_IrBr2⁺_into_these_in_ωB97M-V_eV": 5.23}, {"dissociative attachment": "e⁻ + IrBr2 → IrBr⁻ + Br", "eV": {"ωB97M-V": 1.44, "PBE0-D3(BJ)": 1.57, "r²SCAN-D4": 1.65, "B2GP-PLYP-D3(BJ)": 1.45, "CCSD(T)": 1.36}, "agreement": "They agree on its sign, and span 0.29 eV (20% of ωB97M-V's).", "of_which_eV": {"zero-point": -0.03, "spin–orbit": -0.22}, "dissociation_energy_of_IrBr2⁻_into_these_in_ωB97M-V_eV": 4.62}, {"dissociative attachment": "e⁻ + IrBr2 → IrBr + Br⁻", "eV": {"ωB97M-V": 0.04, "PBE0-D3(BJ)": 0.23, "r²SCAN-D4": 0.35, "B2GP-PLYP-D3(BJ)": 0.15, "CCSD(T)": 0.15}, "agreement": "They leave its sign open, as one is within 0.05 eV of zero, and span 0.31 eV.", "of_which_eV": {"zero-point": -0.02, "spin–orbit": -0.17}, "dissociation_energy_of_IrBr2⁻_into_these_in_ωB97M-V_eV": 3.22}, {"ion pair": "e⁻ + IrBr2 → IrBr⁺ + Br⁻ + e⁻", "eV": {"ωB97M-V": 8.94, "PBE0-D3(BJ)": 9.03, "r²SCAN-D4": 9.13, "B2GP-PLYP-D3(BJ)": 9.0, "CCSD(T)": 8.96}, "agreement": "They agree on its sign, and span 0.19 eV (2% of ωB97M-V's).", "of_which_eV": {"zero-point": -0.02, "spin–orbit": -0.08}}]}], "notes": ["In ωB97M-V the lowest dissociative ionisation here is e⁻ + IrBr2 → IrBr⁺ + Br + 2 e⁻, at 12.17 eV. It's the lowest in the other methods too.", "In ωB97M-V the lowest dissociative attachment here is e⁻ + IrBr2 → IrBr + Br⁻, at 0.04 eV. It's the lowest in the other methods too."]}, "structures": [{"species": "IrBr2", "spin": "quartet", "⟨S²⟩_in_ωB97M-V": 3.76, "spins_relaxed": ["doublet", "quartet"], "in_ωB97X-D3(BJ)": {"parts": [{"part": "Ir", "count": 1, "Hirshfeld_charge_e": 0.21, "Hirshfeld_spin": 2.36}, {"part": "Br", "count": 2, "distances_Å": {"Ir–Br": 2.317}, "Hirshfeld_charge_e": -0.1, "Hirshfeld_spin": 0.32}], "angles_degrees": {"Br–Ir–Br": [180]}, "zero_point_energy_eV": 0.041, "harmonic_wavenumbers_cm⁻¹": "48 48 256 313", "atoms_Å": "Ir 0.000 0.000 0.000; Br -1.173 -1.935 -0.497; Br 1.173 1.935 0.497"}}, {"species": "IrBr2⁺", "spin": "quintet", "⟨S²⟩_in_ωB97M-V": 6.02, "spins_relaxed": ["singlet", "triplet", "quintet"], "electronic_energies_of_other_low_spins_over_this_one_eV": {"triplet": {"ωB97M-V": 0.07, "PBE0-D3(BJ)": 0.2, "r²SCAN-D4": 0.21, "B2GP-PLYP-D3(BJ)": 0.06}, "singlet": {"ωB97M-V": 0.29, "PBE0-D3(BJ)": 0.4, "r²SCAN-D4": 0.36, "B2GP-PLYP-D3(BJ)": 0.21, "note": "This is a mixture of spins (⟨S²⟩ is 0.97 in ωB97M-V), so the pure singlet's gap may differ much."}}, "starts_relaxed": {"by the learned potential": 52, "by DFT": 18}, "in_ωB97X-D3(BJ)": {"parts": [{"part": "Ir", "count": 1, "Hirshfeld_charge_e": 0.64, "Hirshfeld_spin": 2.85}, {"part": "Br", "count": 2, "distances_Å": {"Ir–Br": 2.288}, "Hirshfeld_charge_e": 0.18, "Hirshfeld_spin": 0.57}], "angles_degrees": {"Br–Ir–Br": [157]}, "zero_point_energy_eV": 0.041, "harmonic_wavenumbers_cm⁻¹": "30 288 348", "atoms_Å": "Ir 0.000 0.000 0.000; Br -0.872 -2.098 -0.266; Br 1.444 1.608 0.750"}}, {"species": "IrBr2⁻", "spin": "triplet", "⟨S²⟩_in_ωB97M-V": 2.01, "spins_relaxed": ["singlet", "triplet"], "electronic_energies_of_other_low_spins_over_this_one_eV": {"singlet": {"ωB97M-V": 0.4, "PBE0-D3(BJ)": 0.39, "r²SCAN-D4": 0.43, "B2GP-PLYP-D3(BJ)": 0.43, "note": "This is a mixture of spins (⟨S²⟩ is 1.00 in ωB97M-V), so the pure singlet's gap may differ much. It's probably about twice as large."}}, "starts_relaxed": {"by the learned potential": 36, "by DFT": 13}, "in_ωB97X-D3(BJ)": {"parts": [{"part": "Ir", "count": 1, "Hirshfeld_charge_e": -0.21, "Hirshfeld_spin": 1.79}, {"part": "Br", "count": 2, "distances_Å": {"Ir–Br": 2.403}, "Hirshfeld_charge_e": -0.39, "Hirshfeld_spin": 0.1}], "angles_degrees": {"Br–Ir–Br": [180]}, "zero_point_energy_eV": 0.036, "harmonic_wavenumbers_cm⁻¹": "63 63 208 254", "atoms_Å": "Ir 0.000 0.000 0.000; Br -1.230 -2.007 -0.482; Br 1.232 2.006 0.484"}}], "notes_on_the_results": {"doubts": ["The spin–orbit shift, which is only rough for a transition metal's ions, is 0.38 eV for e⁻ + IrBr2 → IrBr + Br⁺ + 2 e⁻ (and over 0.3 eV for 1 more threshold).", "The triplet of IrBr2⁺ lies too close to its quintet to be sure of its spin.", "The doublet of IrBr⁻ lies too close to its quartet to be sure of its spin."]}, "run_times": ["ωB97X-D3(BJ) relaxations of a neutral species, with its vibrations, and its single points in four functionals and with spin–orbit coupling, and its ions at that structure, its Hartree–Fock orbitals and its dipole in small fields, in PySCF, 3 runs (1 to 3 atoms): 18 to 1,055 s each on 4 vCPUs (AMD EPYC).", "CCSD(T) in a quadruple-zeta basis, in PySCF, 9 runs (2 to 3 atoms): 134 to 703 s each on 8 vCPUs (AMD EPYC, Intel Xeon).", "search over the ions' shapes, conformers and spins, with the learned potential OrbMol-v2 (3 atoms): 24 s on 4 vCPUs (AMD EPYC).", "ωB97X-D3(BJ) relaxations of a cation, with its vibrations, and its single points in four functionals and with spin–orbit coupling, in PySCF, 3 runs (1 to 3 atoms): 17 to 1,847 s each on 4 vCPUs (AMD EPYC).", "ωB97X-D3(BJ) relaxations of an anion, with its vibrations, and its single points in four functionals and with spin–orbit coupling, in PySCF, 3 runs (1 to 3 atoms): 22 to 1,379 s each on 4 vCPUs (AMD EPYC).", "CCSD(T) in a quadruple-zeta basis, in PySCF, 3 runs (1 atoms): 13 to 16 s each on 4 vCPUs (AMD EPYC)."]}